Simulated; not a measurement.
{"formula": "La5AuSe4", "space_group": "Immm", "property": "relaxed structure and formation energy", "method": {"name": "r²SCAN+rVV10", "program": "dft"}, "notes": ["A learned potential took the relaxation's first steps, and DFT finished it. No distortion of lower symmetry was looked for, except any that an order of spins or orbitals brings, so the crystal may be unstable against one.", "The values with spin–orbit coupling rest on a further run, with no atom moved. All the others leave it out.", "The hull is built from a list of measured and predicted phases of these elements, in the same method. Most of those were relaxed by a learned potential and then loosely by DFT, which in a few left the potential's cell as it was.", "In our tests the cohesive energies of 22 transition metals missed by 0.4 eV per atom on average, and a compound carries its elements' errors in proportion.", "The states at the Fermi level are averaged over about 0.1 eV.", "A label such as La1 counts that element's sites, in the structure's order.", "The formation energy is relative to double hcp La, fcc Au and trigonal Se.", "Our list of phases has no other structure of this formula, so none was compared."], "structure": {"cell": {"a": 4.279, "b": 6.144, "c": 21.75}, "sites": [["La", "2a", 0, 0, 0], ["La", "4i", 0, 0, 0.199], ["La", "4i", 0, 0, 0.4002], ["Au", "2d", 0.5, 0, 0.5], ["Se", "4j", 0.5, 0, 0.1011], ["Se", "4j", 0.5, 0, 0.299]], "relaxed_in": "r²SCAN+rVV10", "before_relaxation": {"source": "a calculated one from the Alexandria database", "space_group": "Immm", "cell": {"a": 4.304, "b": 6.16, "c": 21.828}, "sites": [["La", "2a", 0, 0, 0], ["La", "4i", 0, 0, 0.199], ["La", "4i", 0, 0, 0.3986], ["Au", "2d", 0.5, 0, 0.5], ["Se", "4j", 0.5, 0, 0.1007], ["Se", "4j", 0.5, 0, 0.2986]]}}, "values": {"formation_energy_eV_per_atom": -1.969, "energy_above_hull_meV_per_atom": 24, "cohesive_energy_eV_per_atom": 5.55, "band_gap_eV": 0.0, "states_at_fermi_level_per_eV_per_atom": 0.66, "unenhanced_sommerfeld_coefficient_mJ_per_K2_per_mol_of_atoms": 1.56, "density_g_per_cm3": 7.01, "volume_Å3_per_atom": 28.59, "magnetic_order": "none", "formation_energy_with_spin_orbit_eV_per_atom": -1.978, "band_gap_with_spin_orbit_eV": 0.0, "states_at_fermi_level_with_spin_orbit_per_eV_per_atom": 0.65, "dimensions_of_bonding": 3, "is_polar": false, "nearest_neighbours_Å": {"La–Se": 3.02, "La–Au": 3.05}, "neighbours": {"La1": "4 Se at 3.07 Å and 2 Au at 3.07 Å", "La2": "6 Se (2 at 3.02, 2 at 3.05 and 2 at 3.07 Å) [LaSe₆ octahedron]", "La3": "2 Au at 3.05 Å and 4 Se at 3.07 Å", "Au": "6 La (4 at 3.05 and 2 at 3.07 Å) [octahedron]", "Se1": "6 La (2 at 3.02 and 4 at 3.07 Å)", "Se2": "6 La (2 at 3.05 and 4 at 3.07 Å)"}, "lowest_mixture_of_other_formulas": [{"formula": "LaSe", "space_group": "Fm-3m", "share_of_atoms": 0.8, "formation_energy_eV_per_atom": -2.274, "structure_is_from": "the Materials Project"}, {"formula": "LaAu", "space_group": "Cmcm", "share_of_atoms": 0.2, "formation_energy_eV_per_atom": -0.87, "structure_is_from": "the Materials Project"}], "energy_above_that_mixture_meV_per_atom": 24}, "notes_on_the_results": {"notes": ["Through its 4 Se, La1 shares edges with 4 La, and corners with 12 La (La–Se–La 90 to 179°). Through its 6 Se, La2 shares edges with 12 La, and corners with 6 La (La–Se–La 178 to 180°). Through its 4 Se, La3 shares edges with 5 La, and corners with 10 La (La–Se–La 88 to 180°). That count leaves out Au.", "The relaxed crystal is itself among the listed phases, one from Alexandria.", "No lower state came from starting with parallel or opposed spins. The relaxation ended with a net 0.26 μB in its cell of 10 atoms, which counts as only a trace, so the final run had no spin."], "on_the_method": {"known_error": "On compounds with a large volume per atom in our tests, it missed measured formation enthalpies by 0.06 eV per atom and volumes by 1.7% on average. Its competing phases and elements may have used any of our builds. Put on one zero, their energies agreed within 0.13 meV per atom in nine of ten, but about one magnetic run in fifty ended in another state."}}, "run_times": {"relaxation_and_ground_state": ["The learned potential PET-MAD, first guess at the structure, which DFT may not use (10 atoms): 16 s on 4 vCPUs (AMD EPYC).", "r²SCAN+rVV10 single point, 2 runs (10 atoms): 13 s (120 k-points, light settings) and 18 s (36 k-points, spin-polarised) on 4 vCPUs (AMD EPYC).", "r²SCAN+rVV10 single point, 9 runs: from 8 s (10 atoms, 120 k-points, spin-polarised, light settings) to 36 s (20 atoms, 60 k-points, spin-polarised, light settings) on 16 vCPUs (AMD EPYC), summing to 2.5 min.", "r²SCAN+rVV10 relaxation (10 atoms, 200 k-points, spin-polarised, 5 steps): 32 s on 16 vCPUs (AMD EPYC).", "r²SCAN+rVV10 single point with band energies (10 atoms, 160 k-points, bands at 156 k-points): 16 s on 16 vCPUs (AMD EPYC).", "r²SCAN+rVV10 single point with density of states (10 atoms, 100 k-points, 800-point k-mesh for the density of states): 16 s on 16 vCPUs (AMD EPYC).", "r²SCAN+rVV10+SOC single point with density of states (10 atoms, 100 k-points, 800-point k-mesh for the density of states): 56 s on 16 vCPUs (AMD EPYC).", "Together these used 75 vCPU-minutes."]}}